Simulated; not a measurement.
{"material": "amorphous SiO₂/largely crystalline HfO₂ with an oxide layer of 50% Ga and 50% Yb", "family": "dipole layers between amorphous silica and largely crystalline hafnia", "design": {"dopant": "Ga", "codopant": "Yb", "share": 50}, "added_cations_1e14_per_cm2": {"Ga": 3.63, "Yb": 3.63}, "method": "Learned potentials made this structure. NEP89 quenched the two films, and PET-MAD relaxed them, and then, with every mass set to 25 u, melted the middle of the stack at 5000 K, held it at 3200 K for 4.5 ps, cooled it to 1400 K in 9 ps and then to 100 K, and relaxed it. r²SCAN in VASP at 420 eV (PAW, Γ point, dipole correction) then relaxed it for up to 12 steps, towards 0.12 eV/Å. Atoms tagged 0 stayed where the potentials put them, and those tagged 2 moved as one body. A threshold shift is the vacuum step of a blank, which is the same stack with a layer of HfO₂, less this stack's. The learned potential is poor for open 4f shells, so it melted Lu in place of Yb, and only the DFT relaxation tells the two apart. There Yb is trivalent, with its 4f electrons held in the core, so their levels are left out of the gap. Our DFT code has no PAW file of Eu, Gd or Yb with 4f in the core, so VASP calculated these cells. The undoped ones are our DFT code's.", "check_against_measurements": "This method missed its check: for six elements, differences between mean shifts were 0.32 V off, where 0.25 was allowed and predicting no change gives 0.44. That supports a large change's direction, and not its size. The other quantities are unchecked. No measured shift was compared for Ga. No measured shift was compared for Yb.", "limits": "There is no silicon channel, gate metal or fixed charge, and the layer was put at the interface by hand. The potentials have no explicit long-range electrostatics. PET-MAD's energies favour large dipoles more than r²SCAN's do, so it probably exaggerates differences between layers. The slab's free faces can set its gap. The melt's height is fixed by an assumed volume for each oxide, which the added thickness mostly repeats.", "note": "This is one small glass. Its step scatters from glass to glass by 0.6 to 1.2 V, depending on the layer, so only the mean of many is a prediction. A state's shares are of its weight inside VASP's PAW spheres, and another division would give other shares.", "zero_of_the_shifts": "The blank only adds HfO₂ to HfO₂, which should shift nothing, yet its vacuum step lies 0.26 ± 0.05 V from that of the stack with no layer, for an unknown cause. So the zero of these shifts is unsure by about that much, and those from the blank were mostly more negative than the measured ones.", "threshold_shift_of_all_cells_V": {"mean": 0.029, "standard_error": 0.077, "cells": 128, "mean_from_the_stack_with_no_layer": 0.294}, "r2SCAN": {"vacuum_step_hafnia_less_silica_eV": -1.197, "slab_gap_eV": 4.277, "highest_filled_state_shares": {"Si": 0.0, "O": 0.94, "Hf": 0.06, "Yb": 0.0, "Ga": 0.0}, "lowest_empty_state_shares": {"Si": 0.01, "O": 0.27, "Hf": 0.56, "Yb": 0.07, "Ga": 0.1}, "threshold_shift_V": 0.345, "largest_force_left_eV_per_angstrom": 0.1, "dopants": {"Ga": {"effective_coordination_number": 4.12, "oxygen_bond_angstrom": 1.864, "share_of_its_oxygens_on_Si": 0.18, "share_of_its_oxygens_on_Hf": 0.82}, "Yb": {"effective_coordination_number": 5.11, "oxygen_bond_angstrom": 2.201, "share_of_its_oxygens_on_Si": 0.45, "share_of_its_oxygens_on_Hf": 0.55}}, "Si_O_Si_bridges": 45, "oxygens_on_one_Si": 7, "O_O_bonds": 0}, "structure_from_the_learned_potentials": {"cell_angstrom": [10.5, 10.5, 29.0], "elements": "Si O Si O O O O O O Si O O O O Si Si O Si O Si O O O O Si O Si Si O O Si O O Si Si Si O O O Si O Si O O O Si Si Si Si O O O O O O O O O O O Si Si O O Si O O Si O O O O O O O Hf Hf O O Hf O O O Hf O O Hf O Hf O O Hf O Hf O O Hf Hf O O Hf O O Hf O O O O Hf Hf Hf O O O O O Hf O Hf O O O O O O O O Hf Hf O O O Hf Hf Hf O O O O O O Hf Hf O Yb O O O O Ga O O Yb O O Yb Ga O Yb O Ga O O Ga", "tags": "00010100001101010001111001111001111101100101001000011001000111011110001111212111112121212121211111221211212122221112212222211211122122121222122211111111111111111111", "positions_angstrom": [[9.522, 5.212, 6.486], [1.116, 10.161, 7.696], [8.882, 2.516, 6.479], [3.646, 7.272, 12.388], [2.77, 6.05, 5.653], [8.187, 2.857, 12.471], [8.828, 3.955, 5.702], [6.67, 3.954, 9.052], [2.35, 8.626, 5.771], [1.227, 9.735, 6.106], [1.322, 10.437, 12.448], [9.281, 5.236, 12.548], [7.623, 1.512, 6.212], [4.734, 8.249, 10.158], [9.323, 7.994, 6.425], [3.368, 4.462, 9.221], [2.025, 3.406, 5.391], [4.542, 7.228, 8.936], [2.175, 1.933, 7.441], [2.528, 0.436, 11.352], [8.473, 1.2, 10.544], [0.796, 1.931, 9.558], [2.564, 2.037, 11.514], [5.944, 7.46, 8.118], [6.15, 8.318, 6.738], [3.548, 9.774, 11.819], [9.167, 6.738, 11.991], [10.409, 8.03, 9.512], [2.567, 0.184, 9.738], [8.635, 5.38, 7.853], [1.447, 2.0, 5.984], [7.508, 9.339, 10.691], [6.087, 2.203, 10.951], [7.335, 8.951, 12.279], [9.279, 3.833, 11.784], [1.401, 2.897, 10.738], [1.71, 0.561, 5.263], [4.227, 3.126, 9.459], [5.746, 8.774, 12.666], [3.375, 7.465, 6.221], [9.518, 6.581, 5.643], [7.41, 1.656, 11.701], [7.717, 8.217, 6.318], [4.24, 5.775, 9.596], [3.365, 7.484, 7.847], [2.111, 4.739, 6.367], [1.886, 0.069, 14.108], [8.258, 4.146, 8.828], [6.875, 0.624, 7.378], [3.033, 4.495, 7.662], [9.944, 7.774, 7.931], [6.973, 0.441, 12.635], [0.262, 3.205, 11.823], [5.924, 9.937, 6.83], [8.842, 2.826, 8.077], [9.928, 9.568, 9.851], [4.935, 7.755, 5.766], [0.576, 4.932, 6.865], [10.242, 9.147, 5.737], [1.36, 7.956, 10.224], [8.488, 10.27, 9.79], [5.758, 2.688, 9.455], [5.98, 1.523, 8.37], [9.571, 6.951, 10.439], [4.505, 8.494, 11.704], [8.947, 4.203, 10.256], [7.699, 7.328, 12.175], [1.67, 0.915, 8.594], [10.326, 1.927, 6.107], [8.086, 10.448, 8.223], [2.047, 4.272, 10.154], [10.189, 7.55, 13.048], [5.274, 7.397, 15.226], [8.756, 8.662, 19.158], [1.419, 4.663, 23.732], [6.526, 5.75, 15.474], [8.424, 6.108, 22.202], [10.124, 5.822, 18.318], [8.275, 6.318, 20.075], [10.282, 7.435, 19.637], [2.795, 6.282, 14.919], [5.667, 5.168, 13.81], [6.667, 2.272, 21.726], [8.769, 9.981, 17.515], [1.413, 2.22, 23.669], [8.817, 3.341, 19.131], [3.168, 3.515, 23.308], [9.607, 8.828, 16.219], [6.669, 3.522, 23.313], [3.118, 4.332, 18.489], [4.922, 9.914, 23.729], [1.183, 4.448, 18.936], [10.166, 7.515, 21.711], [3.184, 7.948, 19.439], [8.32, 0.973, 20.085], [1.484, 6.118, 20.096], [4.142, 1.727, 15.43], [4.91, 0.038, 18.187], [6.672, 10.242, 21.915], [8.425, 9.92, 23.726], [6.754, 2.25, 19.648], [3.172, 4.986, 21.917], [3.385, 6.785, 17.734], [6.751, 7.938, 19.459], [10.169, 10.241, 21.905], [4.889, 4.792, 16.529], [3.167, 2.265, 21.721], [8.122, 0.817, 16.054], [4.922, 0.857, 22.206], [10.172, 8.769, 23.295], [1.42, 0.854, 22.194], [10.161, 2.269, 21.715], [3.28, 9.35, 17.91], [8.257, 6.528, 15.147], [6.75, 9.497, 17.973], [8.42, 2.227, 23.678], [4.922, 6.104, 22.205], [4.922, 10.217, 15.955], [3.174, 8.767, 23.299], [6.682, 7.52, 21.72], [3.176, 7.514, 21.716], [3.174, 10.238, 21.908], [4.916, 4.666, 23.737], [7.655, 4.184, 16.557], [4.983, 8.963, 19.673], [1.422, 7.472, 23.664], [5.137, 1.103, 19.98], [2.845, 4.818, 16.271], [8.212, 5.067, 18.4], [8.432, 7.476, 23.677], [6.671, 4.993, 21.923], [6.272, 1.738, 17.769], [8.42, 0.861, 22.2], [1.421, 6.1, 22.198], [4.878, 5.272, 18.504], [4.915, 2.222, 23.682], [1.091, 2.542, 19.417], [4.927, 7.473, 23.675], [8.421, 4.67, 23.733], [10.171, 4.987, 21.912], [4.887, 6.496, 20.063], [6.677, 8.77, 23.305], [10.168, 3.516, 23.304], [1.423, 9.914, 23.719], [1.604, 8.155, 12.333], [1.086, 3.955, 16.987], [1.054, 0.824, 15.228], [1.29, 8.647, 19.513], [2.11, 8.975, 14.41], [9.884, 1.895, 19.636], [6.646, 6.509, 17.931], [6.376, 4.17, 19.212], [1.33, 1.75, 17.106], [10.17, 0.781, 18.109], [8.142, 9.201, 13.721], [3.528, 8.334, 16.037], [4.339, 6.369, 13.871], [3.444, 1.457, 17.299], [6.676, 10.481, 14.726], [3.331, 0.776, 13.921], [9.169, 7.976, 14.681], [6.036, 2.09, 14.935], [2.969, 3.28, 15.154], [7.213, 2.428, 16.329]]}, "structure_after_r2SCAN": {"cell_angstrom": [10.5, 10.5, 29.0], "elements": "Si O Si O O O O O O Si O O O O Si Si O Si O Si O O O O Si O Si Si O O Si O O Si Si Si O O O Si O Si O O O Si Si Si Si O O O O O O O O O O O Si Si O O Si O O Si O O O O O O O Hf Hf O O Hf O O O Hf O O Hf O Hf O O Hf O Hf O O Hf Hf O O Hf O O Hf O O O O Hf Hf Hf O O O O O Hf O Hf O O O O O O O O Hf Hf O O O Hf Hf Hf O O O O O O Hf Hf O Yb O O O O Ga O O Yb O O Yb Ga O Yb O Ga O O Ga", "tags": "00010100001101010001111001111001111101100101001000011001000111011110001111212111112121212121211111221211212122221112212222211211122122121222122211111111111111111111", "positions_angstrom": [[9.522, 5.212, 6.486], [1.116, 10.161, 7.696], [8.882, 2.516, 6.479], [3.562, 7.311, 12.252], [2.77, 6.05, 5.653], [8.183, 2.873, 12.47], [8.828, 3.955, 5.702], [6.67, 3.954, 9.052], [2.35, 8.626, 5.771], [1.227, 9.735, 6.106], [1.122, 10.451, 12.308], [9.185, 5.286, 12.551], [7.623, 1.512, 6.212], [4.68, 8.331, 10.096], [9.323, 7.994, 6.425], [3.371, 4.467, 9.221], [2.025, 3.406, 5.391], [4.542, 7.228, 8.936], [2.175, 1.933, 7.441], [2.421, 0.452, 11.341], [8.489, 1.219, 10.536], [0.779, 1.941, 9.547], [2.509, 2.053, 11.506], [5.944, 7.46, 8.118], [6.15, 8.318, 6.738], [3.412, 9.786, 11.848], [9.046, 6.798, 12.017], [10.37, 8.028, 9.524], [2.567, 0.2, 9.732], [8.635, 5.38, 7.853], [1.447, 2.0, 5.984], [7.502, 9.366, 10.68], [6.088, 2.191, 10.948], [7.264, 9.041, 12.282], [9.25, 3.882, 11.79], [1.368, 2.928, 10.723], [1.71, 0.561, 5.263], [4.223, 3.13, 9.462], [5.648, 8.892, 12.6], [3.375, 7.465, 6.221], [9.518, 6.581, 5.643], [7.423, 1.669, 11.693], [7.717, 8.217, 6.318], [4.25, 5.78, 9.6], [3.365, 7.484, 7.847], [2.111, 4.739, 6.367], [1.525, 0.159, 13.986], [8.258, 4.146, 8.828], [6.875, 0.624, 7.378], [3.033, 4.495, 7.662], [9.944, 7.774, 7.931], [7.016, 0.428, 12.616], [0.248, 3.286, 11.816], [5.924, 9.937, 6.83], [8.842, 2.826, 8.077], [9.934, 9.583, 9.835], [4.935, 7.755, 5.766], [0.576, 4.932, 6.865], [10.242, 9.147, 5.737], [1.312, 7.91, 10.236], [8.495, 10.285, 9.788], [5.754, 2.689, 9.456], [5.98, 1.523, 8.37], [9.477, 7.008, 10.469], [4.419, 8.56, 11.64], [8.944, 4.229, 10.253], [7.577, 7.39, 12.182], [1.67, 0.915, 8.594], [10.326, 1.927, 6.107], [8.086, 10.448, 8.223], [2.037, 4.29, 10.136], [10.056, 7.607, 13.085], [5.04, 7.511, 15.058], [8.355, 8.786, 19.094], [1.04, 4.784, 23.457], [6.313, 5.882, 15.352], [8.045, 6.229, 21.927], [9.745, 5.889, 18.109], [7.898, 6.413, 19.827], [9.903, 7.545, 19.377], [2.538, 6.386, 14.615], [5.596, 5.274, 13.637], [6.288, 2.393, 21.451], [8.447, 10.127, 17.51], [1.033, 2.341, 23.395], [8.332, 3.429, 18.916], [2.789, 3.636, 23.034], [9.34, 8.894, 16.333], [6.29, 3.643, 23.038], [2.808, 4.417, 18.145], [4.543, 10.035, 23.454], [0.895, 4.647, 18.601], [9.787, 7.636, 21.436], [2.795, 8.043, 19.213], [7.926, 1.079, 19.799], [1.143, 6.264, 19.831], [3.885, 1.787, 15.281], [4.534, 0.122, 18.01], [6.293, 10.363, 21.641], [8.046, 10.041, 23.452], [6.357, 2.384, 19.389], [2.793, 5.107, 21.642], [3.024, 6.892, 17.5], [6.36, 8.044, 19.25], [9.79, 10.362, 21.63], [4.582, 4.953, 16.256], [2.788, 2.386, 21.446], [7.82, 0.882, 16.008], [4.543, 0.978, 21.932], [9.793, 8.89, 23.02], [1.041, 0.975, 21.919], [9.782, 2.39, 21.44], [2.919, 9.441, 17.711], [8.107, 6.575, 15.217], [6.397, 9.601, 17.801], [8.041, 2.348, 23.403], [4.543, 6.226, 21.93], [4.592, 10.283, 15.814], [2.794, 8.888, 23.024], [6.303, 7.641, 21.445], [2.797, 7.635, 21.441], [2.795, 10.359, 21.633], [4.537, 4.787, 23.462], [7.309, 4.252, 16.363], [4.602, 9.058, 19.468], [1.042, 7.593, 23.389], [4.753, 1.213, 19.753], [2.547, 4.897, 15.953], [7.83, 5.176, 18.183], [8.053, 7.597, 23.402], [6.292, 5.114, 21.648], [5.806, 1.87, 17.521], [8.041, 0.982, 21.925], [1.042, 6.221, 21.923], [4.521, 5.408, 18.228], [4.536, 2.344, 23.408], [0.69, 2.814, 19.146], [4.548, 7.594, 23.4], [8.042, 4.792, 23.459], [9.792, 5.108, 21.638], [4.51, 6.604, 19.808], [6.298, 8.891, 23.03], [9.788, 3.637, 23.03], [1.044, 10.035, 23.444], [1.509, 8.121, 12.351], [0.777, 4.117, 16.66], [0.603, 0.954, 14.998], [0.9, 8.749, 19.26], [1.766, 9.081, 14.364], [9.511, 2.089, 19.435], [6.292, 6.614, 17.687], [5.967, 4.289, 18.975], [0.962, 1.894, 16.859], [9.901, 0.912, 17.989], [7.973, 9.194, 13.802], [3.253, 8.43, 15.859], [4.188, 6.387, 13.723], [3.041, 1.52, 17.076], [6.421, 10.442, 14.679], [2.989, 0.831, 13.852], [9.046, 8.02, 14.752], [5.773, 2.057, 14.701], [2.746, 3.346, 14.899], [6.886, 2.493, 16.123]]}, "run_times": ["melt and quench of 2 cells with the learned potential PET-MAD, 64 runs (164 atoms): 2,583 to 5,877 s each on 4 vCPUs (AMD EPYC, Intel Xeon).", "r²SCAN relaxation in VASP, 128 runs (164 atoms): 961 to 6,635 s each on 16 vCPUs (AMD EPYC, Intel Xeon).", "HSE06 single point in VASP, 4 runs (164 atoms): 1,147 to 1,885 s each on 16 vCPUs (AMD EPYC, Intel Xeon)."]}